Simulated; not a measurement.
{"material": "amorphous Ti₀.₉Ta₀.₁O₂.₀₅ on monolayer MoSe₂", "family": "amorphous insulators on monolayer channels", "design": {"channel": "MoSe2", "host": "Ti", "guest": "Ta", "share": 0.1, "nitrogen": 0}, "what": "one cell of amorphous Ti₀.₉Ta₀.₁O₂.₀₅", "formula": "Ta4Ti31O72", "method": "Quenched from the melt with the learned potential PET-MAD, which also gave the vibrations, and relaxed with its cell in r²SCAN (our DFT code). The gap with vibrations is from one snapshot, so its difference from the gap at rest is noisy. A gap is at Γ. It passes over one filled level for every 20 anions, and up to as many empty ones that are spread over fewer than ten atoms. The number of empty levels that are passed over is 1 in r²SCAN, 1 in HSE06, and in dielectric-dependent PBE0 1 at rest and 2 in the snapshot. So those four gaps may not all end on the same level. With 1 empty level passed over in each, and the same filled ones, the gaps would be 3.29, 4.48, 4.76 and 4.40 eV. Our DFT code is version 0.2.0, and VASP is version 6.6.1, in our patched build r10. PET-MAD gives forces in two ways, as the gradient of its energy and by a quicker direct prediction, which needn't agree with it. This cell was quenched with the gradient, and the glasses in the method's own check against measurements with the direct forces. The optical permittivity is from r²SCAN in VASP.", "check_against_measurements": {"summary": "This method failed its check, against 20 barriers for holes by photoemission on MoS₂ and WS₂ of one or more layers. A change of insulator was 1.31 eV off (root mean square), where 0.5 was allowed and predicting no change gives 1.28. The values were 1.0 eV off, and the worst, one each of TiO₂ and ZnO, 2.5 eV. Three changes of channel on silica were 0.95 eV off, against 0.57. Six conduction edges by internal photoemission were from 0.4 eV too low to 1.4 eV too high. These figures are from before hydrogen was tethered to the anions in the melt. The channel's gap, which the barrier for electrons subtracts, is unchecked, as are the density, the permittivity and the bonds.", "properties": {}}, "caveats": ["By our own rule, a cell is partly crystallised if its cations' strongest Bragg peak is over half a perfect crystal's. Glassy ones have 0.15 to 0.4 of it, and some lie between.", "The hybrid's gaps of these glasses can miss those of real films by about 2 eV either way. Silica's is 9.9 eV against a measured 8.9 (Afanas'ev and Stesmans, 2000)."], "quench_ps": 14.4, "partly_crystallised": false, "density_g_cm3": 4.047, "optical_permittivity_zz": 5.0, "gap_ev": {"r2scan": 3.285, "hse06": 4.475, "dielectric_dependent_pbe0": 4.762, "dielectric_dependent_pbe0_with_vibrations": 4.491}, "cations": {"Ta": {"anions_around": 6.0, "median_bond_angstrom": 1.973}, "Ti": {"anions_around": 5.355, "median_bond_angstrom": 1.917}}, "largest_force_left_ev_angstrom": 0.047, "structure_from_learned_potential": {"lattice_angstrom": [[11.165, 0.0, 0.0], [0.0, 11.165, 0.0], [0.0, 0.0, 11.165]], "sites_fractional": [["O", 0.6964, 0.7256, 0.0189], ["O", 0.2113, 0.4463, 0.904], ["O", 0.3425, 0.0158, 0.0493], ["O", 0.7851, 0.0369, 0.0776], ["O", 0.214, 0.4506, 0.3926], ["O", 0.5188, 0.102, 0.2313], ["O", 0.0664, 0.7796, 0.1404], ["Ti", 0.7287, 0.1207, 0.9345], ["Ti", 0.7755, 0.5812, 0.5334], ["O", 0.8961, 0.5316, 0.0625], ["Ti", 0.7873, 0.4054, 0.0433], ["O", 0.4524, 0.532, 0.3428], ["O", 0.7141, 0.4686, 0.664], ["Ti", 0.0789, 0.4839, 0.9914], ["Ti", 0.0959, 0.0283, 0.3447], ["O", 0.4505, 0.3847, 0.0982], ["Ti", 0.7214, 0.8775, 0.42], ["O", 0.2065, 0.9556, 0.2536], ["O", 0.4961, 0.9493, 0.6615], ["O", 0.4068, 0.6681, 0.7043], ["Ti", 0.5689, 0.623, 0.9912], ["Ti", 0.8355, 0.1132, 0.2272], ["Ti", 0.4914, 0.1532, 0.3931], ["O", 0.3704, 0.0531, 0.4487], ["O", 0.6291, 0.6456, 0.5736], ["O", 0.7879, 0.95, 0.2888], ["Ti", 0.033, 0.1952, 0.9316], ["O", 0.2111, 0.7519, 0.7638], ["O", 0.4447, 0.4701, 0.5753], ["O", 0.0167, 0.3339, 0.0154], ["Ta", 0.8628, 0.3932, 0.7123], ["O", 0.821, 0.2767, 0.16], ["O", 0.6237, 0.7395, 0.3541], ["O", 0.5257, 0.622, 0.1568], ["Ti", 0.1659, 0.928, 0.7244], ["O", 0.4143, 0.8466, 0.2019], ["Ti", 0.0542, 0.8053, 0.9672], ["O", 0.8782, 0.6798, 0.7783], ["O", 0.0442, 0.7589, 0.6251], ["Ta", 0.4718, 0.7006, 0.3093], ["O", 0.0242, 0.3171, 0.6501], ["O", 0.4018, 0.7529, 0.4645], ["O", 0.9916, 0.0848, 0.2354], ["Ti", 0.5084, 0.3392, 0.9467], ["Ti", 0.1224, 0.1981, 0.5959], ["Ti", 0.2755, 0.1126, 0.928], ["Ta", 0.4951, 0.987, 0.1163], ["O", 0.4694, 0.8401, 0.8912], ["O", 0.5749, 0.03, 0.9673], ["O", 0.7646, 0.9814, 0.5434], ["Ti", 0.2477, 0.8287, 0.161], ["O", 0.661, 0.1006, 0.7727], ["Ti", 0.4294, 0.9191, 0.5159], ["Ti", 0.2668, 0.7093, 0.5992], ["O", 0.6562, 0.2568, 0.9824], ["O", 0.6374, 0.4783, 0.9907], ["O", 0.6255, 0.6462, 0.8232], ["O", 0.5057, 0.4253, 0.8071], ["O", 0.816, 0.384, 0.8717], ["O", 0.1813, 0.5462, 0.6683], ["O", 0.9236, 0.5373, 0.614], ["O", 0.6195, 0.8767, 0.1463], ["Ti", 0.7751, 0.8587, 0.122], ["Ti", 0.1636, 0.4031, 0.7502], ["O", 0.2794, 0.6856, 0.2462], ["O", 0.8367, 0.737, 0.478], ["O", 0.0584, 0.9125, 0.8485], ["O", 0.8327, 0.7343, 0.2134], ["O", 0.8103, 0.2467, 0.6417], ["O", 0.3974, 0.2229, 0.9196], ["Ti", 0.7447, 0.3428, 0.3154], ["Ti", 0.7116, 0.1209, 0.6112], ["O", 0.2533, 0.3086, 0.6187], ["O", 0.4059, 0.6146, 0.9479], ["O", 0.2838, 0.007, 0.804], ["O", 0.5866, 0.1734, 0.5245], ["O", 0.2377, 0.8052, 0.9956], ["O", 0.3821, 0.2735, 0.399], ["O", 0.12, 0.1623, 0.4391], ["Ti", 0.7626, 0.7449, 0.8655], ["O", 0.0259, 0.8982, 0.4163], ["O", 0.8831, 0.1429, 0.887], ["Ti", 0.3318, 0.39, 0.4909], ["O", 0.2659, 0.8745, 0.5887], ["Ti", 0.0303, 0.6333, 0.7381], ["O", 0.7898, 0.1888, 0.3646], ["O", 0.5855, 0.3182, 0.3172], ["O", 0.7042, 0.4586, 0.1936], ["O", 0.1539, 0.2257, 0.8228], ["O", 0.5674, 0.9429, 0.4255], ["Ti", 0.5636, 0.9515, 0.8073], ["Ti", 0.0065, 0.7487, 0.4664], ["Ti", 0.9595, 0.6495, 0.1735], ["Ti", 0.5339, 0.4525, 0.2163], ["O", 0.1732, 0.6765, 0.4588], ["Ta", 0.5425, 0.5521, 0.6902], ["O", 0.7064, 0.8785, 0.7981], ["O", 0.013, 0.4652, 0.8082], ["O", 0.1129, 0.5375, 0.1478], ["O", 0.1309, 0.1022, 0.0143], ["O", 0.8849, 0.8224, 0.9869], ["O", 0.0896, 0.0497, 0.6487], ["Ti", 0.1694, 0.5785, 0.3124], ["O", 0.7785, 0.4653, 0.4222], ["Ti", 0.3473, 0.7383, 0.8702], ["O", 0.0618, 0.6511, 0.9149], ["O", 0.004, 0.6228, 0.3321]]}, "structure_after_r2scan": {"lattice_angstrom": [[11.314, -0.133, -0.031], [-0.133, 11.025, -0.047], [-0.031, -0.047, 11.052]], "sites_fractional": [["O", 0.7088, 0.7113, 0.0236], ["O", 0.2097, 0.4537, 0.9015], ["O", 0.3432, 0.027, 0.0488], ["O", 0.7826, 0.0366, 0.0761], ["O", 0.211, 0.4456, 0.389], ["O", 0.5208, 0.0941, 0.2347], ["O", 0.0716, 0.7811, 0.1522], ["Ti", 0.7333, 0.1164, 0.9295], ["Ti", 0.7762, 0.5851, 0.5346], ["O", 0.8981, 0.5275, 0.0643], ["Ti", 0.7801, 0.4056, 0.0423], ["O", 0.4479, 0.5225, 0.338], ["O", 0.7179, 0.4783, 0.6685], ["Ti", 0.0776, 0.4824, 0.9935], ["Ti", 0.0937, 0.0305, 0.3365], ["O", 0.4559, 0.37, 0.091], ["Ti", 0.7188, 0.8755, 0.4216], ["O", 0.2118, 0.9627, 0.2553], ["O", 0.5022, 0.9319, 0.6698], ["O", 0.4098, 0.6726, 0.7112], ["Ti", 0.5687, 0.6239, 0.9893], ["Ti", 0.8351, 0.1155, 0.226], ["Ti", 0.4902, 0.1457, 0.397], ["O", 0.3715, 0.0484, 0.4603], ["O", 0.6303, 0.6504, 0.5702], ["O", 0.7806, 0.9522, 0.2884], ["Ti", 0.0363, 0.1882, 0.9265], ["O", 0.2073, 0.7417, 0.7649], ["O", 0.4373, 0.4813, 0.5731], ["O", 0.0288, 0.3263, 0.0158], ["Ta", 0.8658, 0.4012, 0.7117], ["O", 0.8191, 0.2779, 0.1577], ["O", 0.6183, 0.7411, 0.3492], ["O", 0.5243, 0.6172, 0.1544], ["Ti", 0.1572, 0.9183, 0.7145], ["O", 0.4133, 0.8436, 0.2026], ["Ti", 0.0564, 0.813, 0.9756], ["O", 0.8825, 0.6857, 0.7842], ["O", 0.0415, 0.7736, 0.628], ["Ta", 0.4677, 0.6957, 0.3056], ["O", 0.0245, 0.3182, 0.6515], ["O", 0.4017, 0.7426, 0.4664], ["O", 0.9889, 0.0828, 0.2267], ["Ti", 0.5142, 0.3314, 0.9364], ["Ti", 0.1204, 0.2012, 0.5895], ["Ti", 0.275, 0.1098, 0.9189], ["Ta", 0.4907, 0.9844, 0.1125], ["O", 0.4688, 0.8433, 0.909], ["O", 0.5687, 0.0436, 0.9668], ["O", 0.7631, 0.9823, 0.5451], ["Ti", 0.2445, 0.8262, 0.1679], ["O", 0.6566, 0.1028, 0.7689], ["Ti", 0.4315, 0.9115, 0.5219], ["Ti", 0.2729, 0.6977, 0.5992], ["O", 0.6638, 0.258, 0.9758], ["O", 0.635, 0.4794, 0.9853], ["O", 0.6248, 0.6618, 0.8213], ["O", 0.5123, 0.4274, 0.8001], ["O", 0.8214, 0.3893, 0.8723], ["O", 0.1808, 0.548, 0.6617], ["O", 0.9263, 0.5466, 0.6114], ["O", 0.6163, 0.8732, 0.1283], ["Ti", 0.7716, 0.8578, 0.1257], ["Ti", 0.163, 0.4061, 0.7479], ["O", 0.2786, 0.6808, 0.2506], ["O", 0.8351, 0.7424, 0.4781], ["O", 0.0532, 0.9024, 0.842], ["O", 0.8334, 0.7361, 0.222], ["O", 0.81, 0.2533, 0.6391], ["O", 0.4008, 0.2198, 0.8987], ["Ti", 0.7435, 0.3431, 0.314], ["Ti", 0.7107, 0.1245, 0.6107], ["O", 0.2508, 0.3108, 0.6137], ["O", 0.4043, 0.6162, 0.9492], ["O", 0.2777, 0.9949, 0.8032], ["O", 0.5864, 0.1769, 0.5265], ["O", 0.2373, 0.8086, 0.0007], ["O", 0.3835, 0.2685, 0.3976], ["O", 0.1157, 0.1677, 0.4308], ["Ti", 0.7676, 0.7488, 0.8721], ["O", 0.0259, 0.898, 0.4103], ["O", 0.8838, 0.1424, 0.8799], ["Ti", 0.3324, 0.3901, 0.4827], ["O", 0.2698, 0.865, 0.5923], ["Ti", 0.0357, 0.6449, 0.7458], ["O", 0.7925, 0.1907, 0.366], ["O", 0.5867, 0.3148, 0.3158], ["O", 0.7011, 0.46, 0.1921], ["O", 0.1581, 0.2256, 0.8215], ["O", 0.5653, 0.9424, 0.4312], ["Ti", 0.5656, 0.9495, 0.8178], ["Ti", 0.0046, 0.7496, 0.4681], ["Ti", 0.9547, 0.6516, 0.1756], ["Ti", 0.5327, 0.4444, 0.2131], ["O", 0.1674, 0.6782, 0.4599], ["Ta", 0.543, 0.5588, 0.6877], ["O", 0.7176, 0.8999, 0.8403], ["O", 0.0153, 0.4731, 0.8069], ["O", 0.1103, 0.5375, 0.1496], ["O", 0.1283, 0.0867, 0.0033], ["O", 0.8915, 0.8224, 0.0021], ["O", 0.0947, 0.0484, 0.6417], ["Ti", 0.1628, 0.5768, 0.3148], ["O", 0.7776, 0.4668, 0.4228], ["Ti", 0.3452, 0.7397, 0.8745], ["O", 0.0616, 0.657, 0.9241], ["O", 0.9984, 0.6187, 0.3346]]}, "run_times": ["r²SCAN and HSE06 on the channel in our DFT code, 2 runs (3 to 12 atoms): 10 to 58 s each on 16 vCPUs (AMD EPYC).", "melt and quench of the film with PET-MAD, 16 runs (134 atoms): 2,154 to 2,543 s each on 4 vCPUs (AMD EPYC, Intel Xeon).", "relaxation of the sheet on the film with PET-MAD and D3, 16 runs (170 atoms): 380 to 1,174 s each on 4 vCPUs (AMD EPYC, Intel Xeon).", "r²SCAN+rVV10 relaxation of the stack in our DFT code, 16 runs (170 atoms): 89 to 233 s each on 16 vCPUs (AMD EPYC, Intel Xeon).", "melt, quench and vibrations of the glass with PET-MAD, on its energy's gradient, 6 runs (107 atoms): 3,656 to 4,447 s each on 4 vCPUs (AMD EPYC).", "r²SCAN relaxation of the glass in our DFT code, 6 runs (107 atoms): 217 to 1,549 s each on 16 vCPUs (AMD EPYC, Intel Xeon).", "levels of the glass in our DFT code, once with HSE06 and twice with dielectric-dependent PBE0, 6 runs (107 atoms): 373 to 1,463 s each on 16 vCPUs (AMD EPYC, Intel Xeon)."]}